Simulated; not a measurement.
{"formula": "La2Rh3", "space_group": "Fdd2", "property": "relaxed structure and formation energy", "method": {"name": "r²SCAN", "program": "dft", "known_error": "On alloys and other crystals with few anions or none in our tests, it missed measured formation enthalpies by 0.05 eV per atom and volumes by 1.5% on average. Its competing phases and elements may have used any of our builds. Put on one zero, their energies agreed within 0.13 meV per atom in nine of ten, but about one magnetic run in fifty ended in another state."}, "notes": ["A learned potential took the relaxation's first steps, and DFT finished it. No distortion of lower symmetry was looked for, except any that an order of spins or orbitals brings, so the crystal may be unstable against one.", "The hull is built from a list of measured and predicted phases of these elements, in the same method. Most of those were relaxed by a learned potential and then loosely by DFT, which in a few left the potential's cell as it was.", "In our tests the cohesive energies of 22 transition metals missed by 0.4 eV per atom on average, and a compound carries its elements' errors in proportion.", "The states at the Fermi level are averaged over about 0.1 eV.", "A label such as Rh1 counts that element's sites, in the structure's order.", "The formation energy is relative to double hcp La and fcc Rh."], "structure": {"cell": {"a": 9.716, "b": 16.321, "c": 5.386}, "sites": [["La", "16b", 0.0819, 0.2025, 0], ["Rh", "8a", 0, 0, 0.2209], ["Rh", "16b", 0.0762, 0.1254, 0.4854]], "relaxed_in": "r²SCAN", "before_relaxation": {"source": "a calculated one from the Alexandria database", "space_group": "Fdd2", "cell": {"a": 9.736, "b": 16.224, "c": 5.472}, "sites": [["La", "16b", 0.0806, 0.2025, 0], ["Rh", "8a", 0, 0, 0.2119], ["Rh", "16b", 0.0732, 0.1248, 0.4912]]}}, "values": {"formation_energy_eV_per_atom": -0.659, "energy_above_hull_meV_per_atom": 104, "cohesive_energy_eV_per_atom": 5.5, "band_gap_eV": 0.0, "states_at_fermi_level_per_eV_per_atom": 0.97, "unenhanced_sommerfeld_coefficient_mJ_per_K2_per_mol_of_atoms": 2.29, "density_g_per_cm3": 9.12, "volume_Å3_per_atom": 21.35, "magnetic_order": "none", "dimensions_of_bonding": 3, "is_polar": true, "nearest_neighbours_Å": {"Rh–Rh": 2.6, "La–Rh": 2.9}, "neighbours": {"La": "10 Rh at 2.90 to 3.60 Å and 5 La (2 at 3.49, 1 at 3.62 and 2 at 3.76 Å)", "Rh1": "4 Rh (2 at 2.60 and 2 at 2.65 Å) and 8 La at 3.11 to 3.60 Å [distorted icosahedron]", "Rh2": "4 Rh (1 at 2.60, 1 at 2.65 and 2 at 2.78 Å) and 6 La at 2.90 to 3.28 Å"}, "lowest_mixture_of_other_formulas": [{"formula": "LaRh2", "space_group": "Fd-3m", "share_of_atoms": 0.6, "formation_energy_eV_per_atom": -0.731, "structure_is_from": "the Materials Project"}, {"formula": "LaRh", "space_group": "P6_3/mmc", "share_of_atoms": 0.4, "formation_energy_eV_per_atom": -0.812, "structure_is_from": "Alexandria"}], "energy_above_that_mixture_meV_per_atom": 104}, "notes_on_the_results": {"notes": ["Another structure of this formula, one built by analogy in space group Cmce, lies 25 meV per atom below the crystal. That structure has a formation energy of −0.684 eV per atom and 21.3 Å³ per atom, and is listed with 10 atoms in its primitive cell. On its own mesh of k-points, that structure's gap is zero in r²SCAN.", "No lower state came from starting with parallel or opposed spins."]}, "run_times": {"relaxation_and_ground_state": ["The learned potential PET-MAD, first guess at the structure, which DFT may not use (10 atoms): 9 s on 4 vCPUs (AMD EPYC).", "r²SCAN single point, 10 runs (10 atoms): from 35 s (192 k-points, light settings) to 99 s (486 k-points) on 4 vCPUs (Intel Xeon), summing to 11 min.", "r²SCAN single point, 10 runs (10 atoms, 192 k-points, spin-polarised, light settings): 10 to 46 s each on 16 vCPUs, summing to 4.5 min.", "r²SCAN relaxation (10 atoms, 192 k-points, 7 steps): 27 s on 16 vCPUs (Intel Xeon).", "r²SCAN single point with band energies (10 atoms, 240 k-points, bands at 200 k-points): 24 s on 16 vCPUs (Intel Xeon).", "Together these used 2.2 vCPU-hours."]}}